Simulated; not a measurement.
{"formula": "BaMgAg3", "space_group": "P6_3/mmc", "property": "relaxed structure and formation energy", "method": {"name": "r²SCAN", "program": "dft", "known_error": "On alloys and other crystals with few anions or none in our tests, it missed measured formation enthalpies by 0.05 eV per atom and volumes by 1.5% on average. Its competing phases and elements may have used any of our builds. Put on one zero, their energies agreed within 0.13 meV per atom in nine of ten, but about one magnetic run in fifty ended in another state."}, "notes": ["A learned potential took the relaxation's first steps, and DFT finished it. No distortion of lower symmetry was looked for, except any that an order of spins or orbitals brings, so the crystal may be unstable against one.", "The hull is built from a list of measured and predicted phases of these elements, in the same method. Most of those were relaxed by a learned potential and then loosely by DFT, which in a few left the potential's cell as it was.", "In our tests the cohesive energies of 22 transition metals missed by 0.4 eV per atom on average, and a compound carries its elements' errors in proportion.", "The states at the Fermi level are averaged over about 0.1 eV.", "The formation energy is relative to bcc Ba, hcp Mg and fcc Ag.", "Our list of phases has no other structure of this formula, so none was compared."], "structure": {"cell": {"a": 6.923, "c": 6.21}, "sites": [["Ba", "2c", "1/3", "2/3", 0.25], ["Mg", "2a", 0, 0, 0], ["Ag", "6h", 0.8022, 0.6044, 0.25]], "relaxed_in": "r²SCAN", "before_relaxation": {"source": "a calculated one from the Alexandria database", "space_group": "P6_3/mmc", "cell": {"a": 7.003, "c": 6.223}, "sites": [["Ba", "2c", "1/3", "2/3", 0.25], ["Mg", "2a", 0, 0, 0], ["Ag", "6h", 0.8034, 0.6068, 0.25]]}}, "values": {"formation_energy_eV_per_atom": -0.156, "energy_above_hull_meV_per_atom": 103, "cohesive_energy_eV_per_atom": 2.63, "band_gap_eV": 0.0, "states_at_fermi_level_per_eV_per_atom": 0.44, "unenhanced_sommerfeld_coefficient_mJ_per_K2_per_mol_of_atoms": 1.04, "density_g_per_cm3": 6.25, "volume_Å3_per_atom": 25.77, "magnetic_order": "none", "dimensions_of_bonding": 3, "is_polar": false, "nearest_neighbours_Å": {"Ag–Ag": 2.81, "Mg–Ag": 2.83, "Ba–Ag": 3.48}, "neighbours": {"Ba": "12 Ag (6 at 3.48 and 6 at 3.50 Å) [distorted anticuboctahedron]", "Mg": "6 Ag at 2.83 Å and 2 Mg at 3.10 Å", "Ag": "2 Ag at 2.81 Å, 2 Mg at 2.83 Å and 4 Ba (2 at 3.48 and 2 at 3.50 Å)"}, "lowest_mixture_of_other_formulas": [{"formula": "BaAg2", "space_group": "P6/mmm", "share_of_atoms": 0.6, "formation_energy_eV_per_atom": -0.291, "structure_is_from": "the Materials Project"}, {"formula": "MgAg", "space_group": "Pm-3m", "share_of_atoms": 0.4, "formation_energy_eV_per_atom": -0.211, "structure_is_from": "the Materials Project"}], "energy_above_that_mixture_meV_per_atom": 103}, "notes_on_the_results": {"notes": ["The BaAg₂ in the mixture lies 7 meV per atom below a measured form, which is in space group Imma (COD 2009180).", "No lower state came from starting with parallel spins."]}, "run_times": {"relaxation_and_ground_state": ["The learned potential PET-MAD, first guess at the structure, which DFT may not use (10 atoms): 9 s on 4 vCPUs (Intel Xeon).", "r²SCAN single point, 5 runs (10 atoms): from 14 s (150 k-points, spin-polarised, light settings) to 26 s (392 k-points) on 4 vCPUs (Intel Xeon), summing to 92 s.", "r²SCAN relaxation, 2 runs (10 atoms): 15 s (6×6×6 k-mesh, 5 steps) and 20 s (392 k-points, 4 steps) on 16 vCPUs (Intel Xeon).", "r²SCAN single point with band energies (10 atoms, 252 k-points, bands at 102 k-points): 32 s on 16 vCPUs (Intel Xeon).", "Together these used 25 vCPU-minutes."]}}